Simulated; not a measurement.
{"formula": "PbAlO(BO3)", "space_group": "Pnma", "property": "the thermal expansion, the Grüneisen parameter, and the volume and bulk modulus when warm", "method": {"name": "quasi-harmonic phonons, starting from the crystal as relaxed in r²SCAN", "program": "The DFT code; the learned potential PET-OMAD; the learned potential PET-MAD; the learned potential PET-OMat", "settings": {"functional": "r2SCAN", "axes": false}, "run_in": "r²SCAN", "by_quantity": ["bulk modulus: r²SCAN, Reuss's bound at 300 K", "Grüneisen parameter: r²SCAN, quasi-harmonic to first order, at 300 K", "heat capacity: r²SCAN, quasi-harmonic to first order, at constant pressure, with the electrons' part, if any, at 300 K", "linear thermal expansion: r²SCAN, quasi-harmonic to first order, at 300 K; a mean over directions", "mean linear thermal expansion: r²SCAN, quasi-harmonic to first order; a mean over directions"], "in_general": "Phonons at a few wavevectors are calculated with the crystal pulled and pushed, after relaxing it in the chosen functional. Grüneisen's relation gives the expansion, at the volume of 0 K. Further anharmonicity and magnetic disorder are left out. For 50 simple crystals at 300 K, PBEsol and r²SCAN were typically 5–10% off measurement, and one time in ten a quarter off (Adachi, 2009; Corruccini and Gniewek, 1961; others). The DFT code gives the forces and stresses. Our own scripts take the compliance and the phonons by finite differences, and sum over the modes. Learned potentials, on structures that they relaxed, usually guide the choice of wavevectors and swelling.", "caveats": ["This first-order formula was chosen here over the full quasi-harmonic one because it matched measured expansions better, and this crystal may have been among those compared."]}, "caution": "Some of these results are doubtful; see the notes after them.", "structure": {"cell": {"a": 7.026, "b": 5.747, "c": 8.044}, "sites": [["Pb", "4c", 0.0688, 0.25, 0.362], ["Al", "4a", 0, 0, 0], ["B", "4c", 0.271, 0.25, 0.7571], ["O", "4c", 0.1642, 0.25, 0.9005], ["O", "4c", 0.4022, 0.25, 0.3888], ["O", "8d", 0.1729, 0.5437, 0.1842]], "relaxed_in": "r²SCAN", "starting_structure": "a measured one from the Crystallography Open Database"}, "values": {"mean_linear_thermal_expansion_at_300_K_by_r²SCAN_in_10⁻⁶/K": 6.2, "mean_linear_thermal_expansion_from_300_to_1000_K_by_r²SCAN_in_10⁻⁶/K": 7.7, "mean_Grüneisen_parameter_at_300_K_by_r²SCAN": 0.61, "thermal_pressure_coefficient_at_300_K_by_r²SCAN_in_MPa/K": 1.41, "Reuss_bulk_modulus_at_300_K_by_r²SCAN_in_GPa": "74.0 (and 78.0 at 0 K without vibrations)", "heat_capacity_at_constant_pressure_at_300_K_by_r²SCAN_in_J/(K·mol_of_atoms)": 16.3, "volume_at_300_K_with_vibrations_by_r²SCAN_in_Å³_per_atom": "11.73 (and 11.60 without them)", "mean_linear_thermal_expansion_at_300_K_in_the_full_quasi-harmonic_approximation_by_r²SCAN_in_10⁻⁶/K": 6.4, "share_of_the_positive_part_of_the_expansion_at_300_K_that_modes_with_a_negative_Grüneisen_parameter_cancel_by_r²SCAN_in_%": 2}, "notes_on_the_results": {"notes": ["Thermal expansion, quasi-harmonic to first order, in the DFT code with r²SCAN. The phonons are frozen waves at one special wavevector, in a supercell of 112 atoms, with the crystal pulled and pushed by up to 0.8%. As a check, a set that samples the zone more coarsely (2 special wavevectors, in supercells of up to 56 atoms) gives a mean coefficient of 6.1 × 10⁻⁶/K and a mean Grüneisen parameter of 0.60. Both sets were chosen from the lattice alone, since none of the learned potentials could guide the choice.", "At 300 K the mean linear coefficient is 6.2 × 10⁻⁶/K. The mean coefficient is 2.4 at 100 K, 4.9 at 200 K, 7.0 at 400 K, 7.5 at 500 K, 8.0 at 700 K, 8.4 at 1000 K and 8.5 at 1300 K, and averages 7.7 from 300 to 1000 K. The modes and the stiffness are kept as at 0 K, so a real crystal's coefficient usually rises further when hot.", "At 300 K the coefficient is the mean Grüneisen parameter, 0.61, times the heat capacity, 2.31 J/(K cm³), over three times the bulk modulus, 75.1 GPa by Reuss's bound, all at the volume that zero-point motion gives at 0 K. The first two multiply to the thermal pressure coefficient, by which the pressure rises at fixed volume: 1.41 MPa/K. The full quasi-harmonic approximation, which lets the crystal soften as it swells and here, as a simplification, takes each frequency as a straight line in the strain, gives 6.4 × 10⁻⁶/K, and in insulators tends to overshoot.", "The lowest third of the modes, at 161 cm⁻¹ on average and with 42% of their kinetic energy on Pb, have a Grüneisen parameter of 0.62, and add 3.0 × 10⁻⁶/K to the mean coefficient. For the middle third (427 cm⁻¹, 73% on O) those are 0.73 and 2.7, and for the highest (896 cm⁻¹, 58% on O) 0.31 and 0.5. In the coarser set of wavevectors the parameters differ from these by up to 0.02, and the frequencies by up to 1%. Modes with a negative Grüneisen parameter cancel 2% of what the rest adds. In the coarser set that share is 9%.", "Zero-point motion changes the static crystal's volume by +0.80%, and warming to 300 K by a further +0.31%, which makes 11.73 Å³ per atom. That takes the bulk modulus from the static crystal's 78.0 GPa to 74.0. The heat capacity at 300 K is 16.3 J/(K·mol of atoms) at constant volume, and 16.3 at constant pressure.", "The calculated modes' frequencies follow, in cm⁻¹ at the volume of 0 K, with each one's Grüneisen parameter under an even pressure in brackets. At q = (1/4, 1/4, 1/4): 49 (0.35), 55 (0.78), 64 (−0.11), 68 (−0.30), 71 (0.78), 74 (0.85), 83 (0.22), 88 (0.76), 92 (0.46), 97 (0.72), 108 (1.73), 115 (1.13), 148 (0.11), 162 (0.52), 168 (0.41), 180 (−0.02), 184 (−0.20), 200 (0.79), 213 (0.53), 221 (0.62), 231 (0.38), 239 (0.06), 247 (0.47), 256 (1.36), 257 (1.71), 265 (1.07), 285 (1.10), 292 (1.23), 311 (0.67), 316 (0.93), 324 (0.81), 330 (0.69), 341 (0.84), 348 (0.73), 361 (0.70), 366 (0.40), 377 (0.86), 381 (0.53), 385 (0.82), 392 (0.46), 402 (1.29), 408 (0.95), 416 (0.96), 423 (0.66), 428 (1.35), 434 (0.94), 450 (0.62), 463 (0.60), 470 (0.74), 475 (0.56), 513 (0.49), 529 (0.35), 554 (0.57), 571 (0.63), 579 (0.43), 603 (0.44), 648 (0.41), 654 (0.40), 659 (0.25), 661 (0.30), 668 (0.25), 669 (0.27), 674 (0.46), 680 (0.44), 691 (0.37), 702 (0.33), 708 (0.32), 713 (0.35), 718 (0.05), 724 (0.08), 737 (0.14), 740 (0.12), 954 (0.36), 958 (0.38), 963 (0.38), 963 (0.39), 1239 (0.47), 1240 (0.47), 1248 (0.46), 1261 (0.38), 1272 (0.38), 1292 (0.33), 1327 (0.32), 1332 (0.33). Here q is in the reciprocal axes of the conventional cell.", "In DFT the crystal is stable at the wavevectors that were calculated, at the volume that it has at rest. But in the learned potentials PET-OMAD, PET-MAD and PET-OMat, which relax the structure in place of DFT, the crystal has modes that are very soft or change very steeply with strain in PET-OMAD, and has imaginary modes of 49i and 45i cm⁻¹ at rest or under a slight strain in PET-MAD and PET-OMat. None of the distortions that DFT tried, frozen in with nothing relaxed, lowers its energy noticeably. If it has a very soft mode after all, DFT's wavevectors miss what that adds. Left out are defects, melting and other changes of phase, and any anharmonicity beyond the modes' shift with strain."], "on_the_method": {"caveats": ["In DFT the crystal is stable at the wavevectors that were calculated, at the volume that it has at rest. But in the learned potentials PET-OMAD, PET-MAD and PET-OMat, which relax the structure in place of DFT, the crystal has modes that are very soft or change very steeply with strain in PET-OMAD, and has imaginary modes of 49i and 45i cm⁻¹ at rest or under a slight strain in PET-MAD and PET-OMat."]}}, "run_times": {"this_calculation": ["The learned potential PET-OMAD, relaxation, and quasi-harmonic phonons in supercells (28-atom unit cell): 3.4 min on 4 vCPUs (AMD EPYC).", "The learned potential PET-MAD, relaxation, and quasi-harmonic phonons in supercells (28-atom unit cell): 4.2 min on 4 vCPUs (AMD EPYC).", "The learned potential PET-OMat, relaxation, and quasi-harmonic phonons in supercells (28-atom unit cell): 3.1 min on 4 vCPUs (AMD EPYC).", "The learned potential PET-MAD, search for soft phonons and shears in small supercells, with nothing relaxed (28-atom unit cell, 8 irreducible q-points): 76 s on 4 vCPUs (AMD EPYC).", "The learned potential PET-OMat, search for soft phonons and shears in small supercells, with nothing relaxed (28-atom unit cell, 8 irreducible q-points): 58 s on 4 vCPUs (AMD EPYC).", "r²SCAN single point, 137 runs: from 6 s (28 atoms, 120 k-points) to 4.1 min (112 atoms, 18 k-points) on 16 vCPUs, summing to 3.0 h.", "r²SCAN single point, 32 runs (28 atoms, 72 k-points): 12 to 24 s each on 4 vCPUs (AMD EPYC), summing to 9.7 min.", "Together these used 49 vCPU-hours."]}}